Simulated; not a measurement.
{"formula": "Mg3ZnO4", "space_group": "P-43m", "property": "electronic permittivity and Born charges", "method": {"name": "HSE06 perturbation theory, with the ions held, on the structure from r²SCAN", "program": "dft", "known_error": "In our tests of HSE06 on 19 crystals without moments, the electronic permittivity was typically 2% from the measured one, and at worst 35% too low."}, "notes": ["The indices and the reflectance, at normal incidence, hold well below the gap and above the vibrations, and the polarisability is by Clausius and Mossotti's relation.", "Tensors have x along a and y in the plane of a and b, and a Born tensor is that of the atom at its site's listed position, with a row for each direction of the field.", "The structure's stability wasn't tested in HSE06.", "The remaining notes are on the crystal's structure and ground state.", "The gap in r²SCAN is typically 20 to 30% too narrow, by our tests."], "caution": "The crystal's structure or ground state is in some doubt; see the notes after the results.", "structure": {"cell": {"a": 4.557}, "sites": [["Mg", "3c", 0, 0.5, 0.5], ["Zn", "1a", 0, 0, 0], ["O", "4e", 0.2518, 0.2518, 0.2518]], "relaxed_in": "r²SCAN", "starting_structure": "a calculated one from the Alexandria database"}, "values": {"electronic_permittivity": 2.98, "refractive_index": 1.72, "principal_refractive_indices": [1.725, 1.725, 1.725], "birefringence": 0.0, "reflectance_below_the_gap": 0.071, "electronic_polarisability_Å3_per_formula_unit": 8.97, "electronic_permittivity_tensor": [[2.98, 0, 0], [0, 2.98, 0], [0, 0, 2.98]], "born_charges_e": [{"site": "Mg", "mean": 1.87, "tensor": [[1.72, 0, 0], [0, 1.94, 0], [0, 0, 1.94]]}, {"site": "Zn", "mean": 1.93}, {"site": "O", "mean": -1.88, "tensor": [[-1.88, -0.13, -0.13], [-0.13, -1.88, -0.13], [-0.13, -0.13, -1.88]]}]}, "ground_state": {"method": "r²SCAN", "program": "dft", "energy_above_hull_meV_per_atom": 107, "magnetic_order": "none"}, "notes_on_the_results": {"notes": ["The remaining notes are on the crystal's structure and ground state.", "Another structure of this formula, one from the Materials Project in space group Pm-3m, lies 85 meV per atom below the crystal."]}, "run_times": {"this_property": ["HSE06 single point (8 atoms, 32 k-points): 8 s on 16 vCPUs (AMD EPYC).", "HSE06 DFPT permittivity and Born charges with their ground state (8 atoms, 32 k-points, further k-points of its own for the field's response): 15 s on 16 vCPUs (AMD EPYC).", "Together these used 6.1 vCPU-minutes."]}}